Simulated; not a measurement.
{"formula": "GaN", "crystal": "GaN", "space_group": "P6_3mc", "property": "how much a point defect lowers the lattice thermal conductivity", "of": {"defect": "Co on Ga's site", "site": "2b (0.3333, 0.6667, 0)", "charge": 0, "unpaired_electrons": 4, "masses_amu": {"Co": 58.9, "Ga": 69.7}, "1e20_per_cm3_as_percent_of_the_atoms": 0.11}, "method": {"programs": "VASP 6.6.1, with our own scripts for the relaxations and force constants", "steps": ["The defect's spin and starting structure were taken from a separate search of ours in VASP, among several structures. By that search's energies in r²SCAN, set against HSE06's band edges, this is its stable charge for Fermi levels from 0.71 to 1.8 eV above the valence-band top, in a gap of 3.21 eV.", "The aim was to relax it in r²SCAN in supercells of 72 and 192 sites, and in HSE06 and PBEsol in 72, and to take its force constants from moving the nearby atoms by ±0.02 Å, for its scattering of phonons. The runs have a cutoff of 420 eV and one k-point, away from Γ, but for r²SCAN's relaxation in the small supercell, which has 3 symmetric ones."], "sites_in_the_supercells": {"small": 72, "large": 192}}, "no_result": "Its relaxation in r²SCAN, in the small supercell, hadn't come to rest after 90 steps.", "structure": {"host": {"cell_in_Å": {"r²SCAN": {"a": 3.189, "c": 5.193}, "HSE06": {"a": 3.184, "c": 5.18}, "PBEsol": {"a": 3.181, "c": 5.182}}, "sites_in_r²SCAN": [["Ga", "2b", 0.3333, 0.6667, 0.0], ["N", "2b", 0.3333, 0.6667, 0.3768]], "starting_structure": "a calculated one from the Materials Project"}}, "run_times": ["r²SCAN relaxation in VASP, 25 runs (72 atoms): 1,507 to 3,826 s each on 32 vCPUs (AMD EPYC, Intel Xeon)."]}